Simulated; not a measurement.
{"defect": "Ti in place of Hf", "place": "3.2 Å from the electrode's outer plane at interface 1, in the monoclinic HfO₂", "stack": "monoclinic HfO₂(010) between Mo(110) electrodes with 5.6 more O per nm²", "series": ["Ti in place of the oxide's cation, in a stack of monoclinic HfO₂(010) between Mo(110) electrodes with 5.6 more O per nm², by its depth", "Impurities in place of the oxide's cation at interface 1, in a stack of monoclinic HfO₂(010) between Mo(110) electrodes with 5.6 more O per nm², by the element", "Ti in place of the oxide's cation at the interface, for monoclinic HfO₂ between electrodes, by the electrode"], "model": "The clean cell has 255 atoms and an area of 107 Å², with sides of 10.6 and 10.2 Å. It repeats the electrode and the oxide with no vacuum, so it's a shorted capacitor with two interfaces, whose outer planes of metal are 21.5 Å apart. The electrode is 5 atomic planes of bcc Mo(110). It's strained by +2.5% and −1.0% in the plane, to fit the oxide, which has r²SCAN's lattice. The oxide has 6 O atoms beyond its formula for each interface. From interface 1 to 2, its planes of 8 cations have 14, 16, 16, 16, 16, 16, 16 and 14 O atoms before, between and after them. The learned potential PET-MAD annealed its faces from 2200 K, with springs that kept the electrode whole and the layers from mixing. r²SCAN took the lowest of 3 such stacks, tried 14 local disturbances on it (none of the last round lowered it by over 0.06 eV), and relaxed its atoms and period. It is one model, and a real interface has many structures.", "method": "Plane-wave PAW DFT, with waves that fade out about a cutoff of 510 eV and end at 561, a shifted 2×2×1 k-mesh and 0.2 eV of Gaussian smearing, extrapolated to none. The meta-GGA r²SCAN relaxed all the atoms. The screened hybrid HSE06, the meta-GGA LAK and the GGA PBEsol are single points on its structures. Each functional's last run had a search for lower electronic states, and a free spin unless a note says otherwise. A hybrid gives the oxide the widest gap of these, and is the least suited to the metal. The learned potential PET-MAD relaxed 14 starts at this site. r²SCAN relaxed 2 of the resulting forms. Before r²SCAN's lowest form was chosen, another learned potential relaxed 64 distortions of the best so far, and r²SCAN relaxed 1 of the new forms that it gave. The lattice is the clean stack's. Every formation energy includes r²SCAN's step to a 4×4×1 mesh, which is −0.01 eV. The oxide's band edges are its bulk's in the same functional, lined up by the potential at its inner atoms. The cell is neutral, so any charge on the defect comes from the electrodes, whose Fermi level sets it. Every value is for this cell's 9.4 × 10¹³ defects per cm², with no correction to a lone defect. Inside the oxide that density favours smaller charges, lowers a positive defect's levels and raises a negative one's. No value has vibrations or temperature.", "known_errors": "Against 10 measured barriers for electrons, in stacks with stoichiometric interfaces, HSE06 was 1.34 eV off on average (42% of their size), mostly too low. That failed our check, as it did no better between like cases than predicting no change. Against 8 measured barriers for electrons, in stacks with oxidised interfaces, HSE06 was 0.80 eV off on average (25% of their size), mostly too low. That failed our check, as it did no better between like cases than predicting no change. A defect's shift of the barrier had the measured sign in 9 of 9 cases in HSE06, as a median over sites, though 7 of those medians were under 0.1 eV. No formation energy or size of a shift was checked. Where this model's barriers differ from a real gate's, a defect inside the oxide can take another charge there, and its energy differs by about its charge times that. In r²SCAN, doubling the cell's area (at one k-point) lowered the formation energies of charged defects inside the oxide by 0.07 to 0.21 eV in HfO₂ (four cases, averaging 3.5% of their mean size) and by 0.4 to 0.5 eV in SiO₂ (three, 23%). It moved two in amorphous Al₂O₃ by −0.1 and +0.7 eV, the second of which had rebuilt the small cell's glass, and two at an interface by up to 0.06 eV. A harder search, from other random starts, agreed within 0.02 eV in 22 of 23 sampled cases, and lowered one O vacancy in a glass by 1.4 eV (23%). Both used only PET-MAD. Further starts from another learned potential lowered 5 of 50 cases by over 0.1 eV, by a median of 0.4 eV (19%) and up to 4.8, and the method says whether this case had those. No search annealed, so a lower form can still be missed, above all in a glass.", "conventions": "A formation energy exchanges atoms with hcp Ti and hcp Hf. A solid element has its r²SCAN structure and no spin, and a hybrid's energy for a metal is a doubtful zero. Edges and peaks count from the Fermi level, and the near atoms' places from the defect, with z rising through the oxide from interface 1 to 2. The barrier runs from the Fermi level to the oxide's conduction edge. The bands' shift fades towards a far electrode because the two are shorted. The barrier's shift follows that of the bands back to the nearer interface, and a positive one raises the electrode's effective work function. A peak is one in the density of Kohn–Sham states on the oxide's atoms near the defect, between −5 and +2.8 eV, and isn't a charge transition level. An orbital of both spins that lay wholly on those atoms would count as two states.", "the_site_in_the_clean_stack_in_r²SCAN": [{"atom": "Hf91", "bonds_angstrom": ["O 2.04", "O 2.05", "O 2.08", "O 2.15", "O 2.15", "O 2.15", "O 2.27"], "bader_charge": 2.71}], "formation_energy_eV": {"HSE06": 1.35, "LAK": 1.15, "r²SCAN": 1.36, "PBEsol": 1.28}, "electron_barrier_of_the_clean_interface_eV": {"HSE06": 1.72, "LAK": 1.47, "r²SCAN": 1.32, "PBEsol": 1.06}, "shift_of_that_barrier_eV": {"HSE06": 0.04, "LAK": 0.07, "r²SCAN": 0.07, "PBEsol": 0.07}, "agreement_of_the_functionals": {"formation_energy": "the same sign in all, with a spread of 0.21 eV, or 16% of its mean size", "shift_of_the_barrier": "the same sign in all, with a spread of 0.03 eV, or 48% of its mean size"}, "relaxed_structure": {"r²SCAN": {"bonds_angstrom": {"Ti256": {"O247": 1.92, "O79": 1.93, "O107": 2.02, "O83": 2.06, "O95": 2.09, "O101": 2.12, "O97": 2.32}}, "largest_move_of_a_host_atom_angstrom": {"within 5 Å": 0.12, "beyond": 0.04}, "near_atoms_angstrom": {"Ti256": [0.0, 0.0, 0.0], "O247": [1.33, -0.65, -1.23], "O79": [-1.27, -0.78, -1.22], "O107": [-1.01, 1.12, 1.34], "O83": [0.15, 1.59, -1.31], "O95": [1.57, 1.13, 0.78], "O101": [1.17, -1.33, 1.17], "O97": [-1.46, -1.38, 1.16], "Hf87": [1.67, 2.74, -0.4], "Hf85": [2.4, -2.2, -0.42], "Hf111": [2.6, 0.04, 2.14], "Hf110": [-2.65, 0.03, 2.13], "Hf113": [-0.08, -2.2, 2.61], "Hf84": [-2.65, -2.14, -0.45], "O248": [0.65, -3.28, -1.03], "Mo61": [1.23, -0.69, -3.24], "Mo65": [-1.06, 1.45, -3.09]}}}, "other_minima_without_the_electronic_search": {"r²SCAN": [{"eV_higher": 0.25, "bonded_to": "six O"}]}, "electrons": {"HSE06": {"oxide_edges_nearest_the_defect_in_the_clean_stack_eV": {"valence": -3.97, "conduction": 1.71}, "those_edges_as_the_layer_of_defects_shifts_them_eV": {"valence": -3.95, "conduction": 1.73}, "peaks_that_it_adds_in_that_gap": [{"eV": 1.22, "state": "empty", "states_on_the_near_atoms": 3.3, "mostly_on": ["Ti256"]}], "bader_electrons_gained_by_the_electrode": -0.04, "bader_charges": {"Ti256": 2.4, "O247": -1.23, "O79": -1.26, "O107": -1.35, "O83": -1.27, "O95": -1.32, "O101": -1.37}, "their_changes_from_the_clean_stack": {"O247": 0.06, "O79": 0.06, "O107": 0.03, "O83": 0.05, "O95": 0.03, "O101": 0.03}, "spin_on_the_near_atoms_muB": 0.0, "shift_of_the_oxide's_bands_eV_by_distance_from_that_interface": {"5 Å": 0.02, "8 Å": 0.02, "11 Å": 0.02, "14 Å": 0.01, "17 Å": 0.0}}, "LAK": {"oxide_edges_nearest_the_defect_in_the_clean_stack_eV": {"valence": -3.34, "conduction": 1.46}, "those_edges_as_the_layer_of_defects_shifts_them_eV": {"valence": -3.31, "conduction": 1.5}, "peaks_that_it_adds_in_that_gap": [{"eV": 0.79, "state": "empty", "states_on_the_near_atoms": 3.5, "mostly_on": ["Ti256"]}], "bader_electrons_gained_by_the_electrode": -0.06, "bader_charges": {"Ti256": 2.36, "O247": -1.24, "O79": -1.26, "O107": -1.35, "O83": -1.27, "O95": -1.32, "O101": -1.37}, "their_changes_from_the_clean_stack": {"O247": 0.06, "O79": 0.06, "O107": 0.04, "O83": 0.06, "O95": 0.04, "O101": 0.03}, "spin_on_the_near_atoms_muB": 0.0, "shift_of_the_oxide's_bands_eV_by_distance_from_that_interface": {"5 Å": 0.04, "8 Å": 0.04, "11 Å": 0.03, "14 Å": 0.02, "17 Å": 0.01}}, "r²SCAN": {"oxide_edges_nearest_the_defect_in_the_clean_stack_eV": {"valence": -3.27, "conduction": 1.31}, "those_edges_as_the_layer_of_defects_shifts_them_eV": {"valence": -3.23, "conduction": 1.35}, "peaks_that_it_adds_in_that_gap": [{"eV": 0.74, "state": "empty", "states_on_the_near_atoms": 3.3, "mostly_on": ["Ti256"]}], "bader_electrons_gained_by_the_electrode": -0.06, "bader_charges": {"Ti256": 2.31, "O247": -1.21, "O79": -1.23, "O107": -1.32, "O83": -1.24, "O95": -1.29, "O101": -1.35}, "their_changes_from_the_clean_stack": {"O247": 0.06, "O79": 0.06, "O107": 0.04, "O83": 0.05, "O95": 0.04, "O101": 0.03}, "spin_on_the_near_atoms_muB": 0.0, "shift_of_the_oxide's_bands_eV_by_distance_from_that_interface": {"5 Å": 0.04, "8 Å": 0.04, "11 Å": 0.03, "14 Å": 0.02, "17 Å": 0.01}}, "PBEsol": {"oxide_edges_nearest_the_defect_in_the_clean_stack_eV": {"valence": -2.92, "conduction": 1.05}, "those_edges_as_the_layer_of_defects_shifts_them_eV": {"valence": -2.89, "conduction": 1.09}, "peaks_that_it_adds_in_that_gap": [{"eV": 0.72, "state": "empty", "states_on_the_near_atoms": 3.3, "mostly_on": ["Ti256"]}], "bader_electrons_gained_by_the_electrode": -0.06, "bader_charges": {"Ti256": 2.19, "O247": -1.15, "O79": -1.17, "O107": -1.27, "O83": -1.18, "O95": -1.23, "O101": -1.29}, "their_changes_from_the_clean_stack": {"O247": 0.06, "O79": 0.06, "O107": 0.04, "O83": 0.05, "O95": 0.04, "O101": 0.03}, "spin_on_the_near_atoms_muB": 0.0, "shift_of_the_oxide's_bands_eV_by_distance_from_that_interface": {"5 Å": 0.04, "8 Å": 0.04, "11 Å": 0.03, "14 Å": 0.02, "17 Å": 0.01}}}, "run_times": ["search of the defect's forms with the learned potential PET-MAD (255 atoms): 105 s on 16 vCPUs (Intel Xeon).", "relaxation with r²SCAN, 4 runs (255 atoms): 154 to 534 s each on 16 vCPUs (AMD EPYC, Intel Xeon).", "single point with r²SCAN, 4 runs (255 atoms): 282 to 1,104 s each on 32 vCPUs (AMD EPYC).", "relaxations with a learned potential, and not DFT (255 atoms): 13 s on one shared H100.", "single point with HSE06 (255 atoms): 253 s on one H100.", "single point with HSE06 (255 atoms): 240 s on one H200.", "single point with LAK, 2 runs (255 atoms): 1,455 to 1,534 s each on 32 vCPUs (AMD EPYC, Intel Xeon).", "single point with PBEsol, 2 runs (255 atoms): 462 to 464 s each on 32 vCPUs (AMD EPYC, Intel Xeon)."]}